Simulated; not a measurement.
{"formula": "TaCrGaC", "space_group": "P-3m1", "property": "altermagnetism and spin splitting", "method": {"name": "r²SCAN", "program": "dft", "known_error": "Its classing of a given order agreed with a second analysis for all 137 antiferromagnets in our tests, so it is as sure as the calculated order and structure."}, "notes": ["In the calculated order, spins are opposed in all of the Cr–Cr pairs at 2.66 Å and in none at 3.06 Å. The real crystal's pattern can be another.", "The values leave out spin–orbit coupling.", "The remaining notes are on the crystal's structure and ground state.", "r²SCAN puts the magnetic metals Cr, Fe and Co too low in energy beside many of their compounds, so one that has been made can seem unstable, most of all where that element is among its competing phases.", "r²SCAN can give a metal moments that are too large, or that the real one lacks, and can choose the wrong order."], "values": {"is_altermagnet": false, "largest_spin_moment_within_a_sphere_μB": 2.1}, "structure": {"cell": {"a": 3.061, "c": 13.09}, "sites": [["Ta", "2d", "1/3", "2/3", 0.0956], ["Cr", "2d", "1/3", "2/3", 0.424], ["Ga", "2d", "1/3", "2/3", 0.7354], ["C", "1a", 0, 0, 0], ["C", "1b", 0, 0, 0.5]], "relaxed_in": "r²SCAN", "starting_structure": "a calculated one from the Open Quantum Materials Database"}, "ground_state": {"method": "r²SCAN", "program": "dft", "energy_above_hull_meV_per_atom": 81, "magnetic_order": "antiferromagnetic"}, "notes_on_the_results": {"notes": ["It isn't an altermagnet, since an inversion takes one spin's atoms to the other's, which makes the two spins' bands the same at every k-point. None of the orders that were searched is one."]}}